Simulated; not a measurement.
{"formula": "Cs2SnBr4Cl2", "space_group": "C2/m", "property": "effective masses", "method": {"name": "r²SCAN+rVV10 without spin–orbit coupling or phonons, as the bare bands' conductivity masses, averaged over each edge's carriers at 300 K", "program": "The DFT code and BoltzTraP2 26.3.1", "known_error": "In our tests against HSE06 with spin–orbit coupling, r²SCAN's mean masses were 8% off for the electrons of 12 semiconductors and 13% off for the holes of nine, which were mostly too light."}, "notes": ["A carrier's mass is the harmonic mean over directions.", "The distance to the next band is the least at one k-point, among the states within 0.1 eV of the edge.", "Spin–orbit coupling on its heavy atoms can change the masses markedly.", "Values are capped at 50 mₑ. A heavier mass is only rough, and the interpolation's noise can make it far too light.", "Coordinates of k are in the reciprocal axes of the conventional cell.", "The remaining notes are on the crystal's structure and ground state.", "The gap of a halide in r²SCAN+rVV10 is typically 25 to 35% too narrow, by our tests."], "caution": "Some of these results are doubtful; see the notes after them.", "structure": {"cell": {"a": 12.848, "b": 7.478, "c": 6.229, "beta": 89.28}, "sites": [["Cs", "4i", 0.3309, 0, 0.2573], ["Sn", "2a", 0, 0, 0], ["Br", "8j", 0.0838, 0.2497, 0.2353], ["Cl", "4i", 0.1591, 0, 0.7744]], "relaxed_in": "r²SCAN+rVV10", "starting_structure": "a calculated one from the Alexandria database"}, "values": {"electron_mass_mₑ": 0.66, "electron_masses_by_direction_mₑ": {"along b": 0.42, "along a": 0.54, "along c": 3.0}, "electron_density_of_states_mass_mₑ": 0.79, "effective_density_of_conduction_states_at_300_K_per_cm3": 1.8e+19, "conduction_bottom_at": "Γ", "distance_to_the_next_conduction_band_eV": 3.46, "hole_mass_mₑ": 1.9, "hole_masses_by_direction_mₑ": {"along b": 0.66, "at 6° from c": 17, "at 6° from the normal to the bc plane": "over 50"}, "hole_density_of_states_mass_mₑ": 7.4, "effective_density_of_valence_states_at_300_K_per_cm3": 5e+20, "valence_top_at": "near k = (0.69, 0, 0.22)", "distance_to_the_next_valence_band_eV": 0.12}, "ground_state": {"method": "r²SCAN+rVV10", "program": "dft", "energy_above_hull_meV_per_atom": 35, "magnetic_order": "none"}, "notes_on_the_results": {"notes": ["Holes, whose edge lies at a point near k = (0.69, 0, 0.22): 0.66 mₑ along b, 17.3 at 6° from c and 110 at 6° from the normal to the bc plane, with a harmonic mean of 1.89. Their density-of-states mass, with all bands and valleys, is 7.35 mₑ. At the edge's own wavevector, the next band lies 0.40 eV lower. Among the states within 0.1 eV of the edge, that vertical distance falls to about 0.12 eV.", "HSE06 puts the valence top at zone-boundary point k = (1, 0, 0), so the holes' masses may differ from these."]}, "run_times": {"this_property": ["r²SCAN+rVV10 single point with band energies, 6 runs (9 atoms, 30 k-points): from 6 s (bands at 252 k-points) to 19 s (bands at 320 k-points) on 16 vCPUs, summing to 68 s.", "r²SCAN+rVV10 single point with band energies (9 atoms, 30 k-points, bands at 1 k-point): 8 s on 4 vCPUs (Intel Xeon).", "BoltzTraP2, band interpolation and Boltzmann transport (9 atoms, 6 bands, 632 irreducible k-points): 18 s on 4 vCPUs (AMD EPYC).", "Together these used 20 vCPU-minutes."]}}